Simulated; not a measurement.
{"formula": "NaLuS2", "space_group": "R-3m", "property": "an insulator's quasiparticle gap, with spin–orbit coupling", "method": {"name": "G₀W₀ with spin–orbit coupling, starting from the crystal as relaxed in r²SCAN", "program": "dft", "run_in": "G₀W₀ with spin–orbit coupling", "as_run": ["G₀W₀ from r²SCAN, by the DFT code, on the structure that r²SCAN relaxed in the DFT code, with the screening's full dependence on frequency and without phonons. Each band edge is then moved as spin–orbit coupling moves it in r²SCAN."], "by_quantity": ["band gap, least direct gap: G₀W₀ from r²SCAN, plus r²SCAN's shift by spin–orbit coupling"], "in_general": "One step of many-body perturbation theory corrects the band edges, usually r²SCAN's. With elements beyond Ni, each then moves as spin–orbit coupling moves it in r²SCAN. Excitons and phonons are left out. On 23 heavy-atom crystals it missed measured gaps by 0.2 eV on average and 0.9 at worst, mostly too wide. Beyond those, CsF's was 0.8 too narrow. Copper's filled d levels make gaps about 1 eV too narrow, probably partly because our basis is incomplete. The DFT code calculates the quasiparticle levels, and r²SCAN's with and without the coupling. Our own scripts extrapolate the first in plane waves and k-points, interpolate them onto the crystal's denser bands, and add the coupling's effect.", "caveats": ["No parameter was fitted to measurement, but r²SCAN is G₀W₀'s usual start here because it came nearest to measured gaps in tests, which may have included this crystal."]}, "notes": ["G₀W₀ from r²SCAN, by the DFT code, on the structure that r²SCAN relaxed in the DFT code, with the screening's full dependence on frequency and without phonons. Each band edge is then moved as spin–orbit coupling moves it in r²SCAN."], "values": {"band_gap_by_G₀W₀_plus_r²SCAN's_shift_by_spin–orbit_coupling_in_eV": 3.97, "least_direct_gap_by_G₀W₀_plus_r²SCAN's_shift_by_spin–orbit_coupling_in_eV": 5.02, "excess_of_the_least_direct_gap_over_the_band_gap_by_G₀W₀_plus_r²SCAN's_shift_by_spin–orbit_coupling_in_eV": 1.06}, "structure": {"cell": {"a": 3.886, "c": 19.825}, "sites": [["Na", "3a", 0, 0, 0], ["Lu", "3b", 0, 0, 0.5], ["S", "6c", 0, 0, 0.2414]], "relaxed_in": "r²SCAN", "starting_structure": "a measured one from the Crystallography Open Database"}, "notes_on_the_results": {"notes": ["Band gap in G₀W₀, with spin–orbit coupling: 3.97 eV, indirect, from Γ to the zone-boundary point k = (0, 0.5, 1). The least direct gap is 5.02 eV, at the zone-boundary point k = (0, 0.5, 1). Here k is in the reciprocal axes of the conventional cell. Without the coupling the band gap is 4.01 eV. The steps and the error that follow are of that gap.", "In r²SCAN, G₀W₀'s two edge states lie 2.68 eV apart. With bare exact exchange in place of r²SCAN's exchange and correlation they would lie 9.7 eV apart, so screening takes back 5.7 eV. The quasiparticles' weights Z are 0.78 at the top and 0.81 at the bottom.", "Convergence: 128 k-points, with the screening and the empty bands cut off at 100 eV, give an unconverged 3.87 eV. Extrapolating the mesh, from 32 and 128 points, changes that by +0.01 eV. Extrapolating the basis, by runs with harder PAW files and cutoffs of up to 400 eV on a coarser mesh, and by a remainder that is fitted to higher cutoffs in small cells, changes it by +0.14 eV. The numerical error is about ±0.06 eV, mostly from the basis."], "on_the_method": {"caveats": ["The numerical error is about ±0.06 eV, mostly from the basis."], "uncertainty_of_the_calculation": {"band gap": "0.06 eV"}}}, "run_times": {"this_calculation": ["G₀W₀@r²SCAN quasiparticle energies with their ground state, 6 runs (4 atoms): from 3 s (4 k-points, 219 bands, 100 eV screening cutoff) to 17 s (4 k-points, 1,593 bands, 400 eV screening cutoff) on 4 vCPUs (AMD EPYC), summing to 53 s.", "r²SCAN single point with band energies (4 atoms, 108 k-points, bands at 16 k-points): 3 s on 4 vCPUs (AMD EPYC).", "r²SCAN+SOC single point with band energies (4 atoms, 108 k-points, with a search for the band edges over many further k-points): 5 s on 16 vCPUs (AMD EPYC).", "Together these used 5.1 vCPU-minutes."]}}